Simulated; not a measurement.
{"formula": "BaMgAl2Sn", "space_group": "Imm2", "property": "electric field gradients and quadrupole couplings", "method": {"name": "r²SCAN", "program": "dft", "known_error": "In our tests on 74 crystals, 83 quadrupole couplings of various elements lay typically 10% from the measured ones, and within 25% four times in five, though small ones can be far off."}, "notes": ["The gradients are for atoms at rest. Vzz is the tensor's principal value of largest size. A coupling is the size of eQVzz/h, for the isotope's tabulated quadrupole moment Q (Stone, IAEA, INDC(NDS)-0833, 2021). A site's number counts its element's sites in the structure's order.", "Spin–orbit coupling is left out, which can move the gradients at and beside Sn. In our tests it moved some heavy elements' by next to nothing, and Bi's in Bi₂Se₃ by over half."], "caution": "Some of these results are doubtful; see the notes after them.", "structure": {"cell": {"a": 4.738, "b": 4.778, "c": 11.722}, "sites": [["Ba", "2a", 0, 0, 0], ["Mg", "2b", 0, 0.5, 0.2535], ["Al", "2a", 0, 0, 0.3776], ["Al", "2b", 0, 0.5, 0.7579], ["Sn", "2a", 0, 0, 0.6136]], "relaxed_in": "r²SCAN", "starting_structure": "a calculated one from the Alexandria database"}, "values": {"sites": {"Ba": {"Vzz_1e21_V_per_m2": 5.35, "asymmetry": 0.1, "isotope": "137Ba", "quadrupole_coupling_size_MHz": 30.5, "highest_NQR_line_MHz": 15.3}, "Mg": {"Vzz_1e21_V_per_m2": -0.92, "asymmetry": 0.55, "isotope": "25Mg", "quadrupole_coupling_size_MHz": 4.44, "highest_NQR_line_MHz": 1.26}, "Al1": {"Vzz_1e21_V_per_m2": -1.61, "asymmetry": 0.68, "Vzz_axis": "along b", "isotope": "27Al", "quadrupole_coupling_size_MHz": 5.7, "highest_NQR_line_MHz": 1.59}, "Al2": {"Vzz_1e21_V_per_m2": 1.59, "asymmetry": 0.06, "Vzz_axis": "along b", "isotope": "27Al", "quadrupole_coupling_size_MHz": 5.62, "highest_NQR_line_MHz": 1.69}, "Sn": {"Vzz_1e21_V_per_m2": -15.1, "asymmetry": 0.16}}}, "ground_state": {"method": "r²SCAN", "program": "dft", "energy_above_hull_meV_per_atom": 69, "magnetic_order": "none"}, "notes_on_the_results": {"notes": ["By Löwdin's projections, Al1's p orbital along the axis of Vzz holds 1.07 electrons, and the two across it 0.76 each on average; Al2's p orbital along the axis of Vzz holds 0.70 electrons, and the two across it 0.77 each on average. These counts move charge from anions to cations, so they compare only between sites with like neighbours, and to about 0.03 electron. In our tests such counts followed large changes of a gradient, but not always those of about 10%.", "At Ba, Mg and Sn, a coarser mesh of k-points may change the gradient by up to a quarter, or by 0.04 × 10²¹ V/m² where it is small."]}, "run_times": {"this_property": ["r²SCAN single point with electric field gradients (5 atoms, 3,087 k-points): 16 s on 16 vCPUs (AMD EPYC).", "r²SCAN single point with electric field gradients (5 atoms, 1,600 k-points): 20 s on 4 vCPUs (AMD EPYC).", "r²SCAN single point (5 atoms, 864 k-points): 18 s on 4 vCPUs (AMD EPYC).", "Together these used 6.8 vCPU-minutes."]}}